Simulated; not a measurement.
{"formula": "Cs2GeSiTe4", "space_group": "Fddd", "property": "Bader charges", "method": {"name": "r²SCAN+rVV10, with Bader's analysis of the density", "program": "our DFT code", "known_error": "In our tests on over 100 crystals, our DFT code's and VASP's mean charges of an element differed by 0.01 e in the median, and by about 0.3 e at most, in perchlorates, where our DFT code's match a calculation with all the electrons."}, "notes": ["A Bader charge is not an oxidation state: in a salt it's usually smaller, and in an alloy it also counts how the atoms share the space.", "Our own script averages the atoms' charges, and gives any maximum of the density on a bond between two like atoms of a non-metal or metalloid to those atoms.", "The values leave out spin–orbit coupling.", "The remaining notes are on the crystal's structure and ground state.", "Without spin–orbit coupling, a narrow gap in r²SCAN+rVV10 of a compound of Sb, Te, Hg or Tl can be too wide as well as too narrow."], "values": {"mean_charges_e": {"Cs": 0.79, "Ge": 0.38, "Si": 0.86, "Te": -0.71}, "mean_basin_volumes_Å3": {"Cs": 43.1, "Ge": 24.4, "Si": 16.0, "Te": 50.8}}, "structure": {"origin_choice": 2, "cell": {"a": 6.771, "b": 14.654, "c": 26.751}, "sites": [["Cs", "16g", 0.125, 0.125, 0.3053], ["Ge", "8a", 0.125, 0.125, 0.125], ["Si", "8b", 0.125, 0.125, 0.625], ["Te", "32h", 0.0899, 0.2768, 0.8192]], "relaxed_in": "r²SCAN+rVV10", "starting_structure": "a calculated one from the Alexandria database"}, "ground_state": {"method": "r²SCAN+rVV10", "program": "our DFT code", "energy_above_hull_meV_per_atom": 74, "magnetic_order": "none"}, "run_times": {"this_property": ["Our DFT code, r²SCAN+rVV10 single point with Bader charges (16 atoms, 81 k-points): 20 s on 16 vCPUs (AMD EPYC)."]}}